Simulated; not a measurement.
{"material": "amorphous Ge₃₈Sb₃₀S₂₆Te₆", "family": "selector and phase-change alloys", "design": {"base": "Ge", "second": "Te", "second_percent": 6, "third": "Sb", "third_percent": 30, "fourth": "S", "fourth_percent": 26}, "nominal_atomic_percent": {"Ge": 38.0, "S": 26.0, "Sb": 30.0, "Te": 6.0}, "method": "One cell of this glass, which learned potentials quenched from the melt and DFT then relaxed. One cell's values scatter about the glass's. The melts were cooled under a load, which was chosen to bring six trial glasses near their measured densities. So fast a quench leaves more disorder than a real glass has, and the composition may really crystallise or unmix. VASP then calculated the cells in r²SCAN+rVV10 at one k-point, without spin. A cell counts as relaxed if no force is over 0.15 eV/Å. A learned potential proposes how the ions follow a strain or a field, and directions in which it slides are pinned. That can leave one cell's modulus a fifth too high. The moduli are Voigt's averages, an upper bound. Neighbours are counted within 0.4 Å of the sum of their covalent radii but not across four-membered rings, and their means are over the atoms. The mean bond length averages each kind of bond's median. The formation energy is from the elements' crystals and molecules, whose runs had their own cutoff and k-meshes, with no correction. The electrons' responses are plain r²SCAN's. The spectrum is of independent electrons on a finer mesh, with the empty bands raised by HSE06's shift. Tauc's line is fitted where α is 100,000 to 400,000 per cm. The index is at 1550 nm, from that spectrum alone. The index leaves out the defects' absorption, below the Tauc gap or under 0.25 eV in r²SCAN. A nearly gapless cell's index can be a fifth from the others'.", "check_against_measurements": {"summary": "Against measurements on chalcogenide films and glasses, this method's mean error, and its root-mean-square error in a change, were: density 3% low and 4% (32 cases, and 1 with no value); Young's modulus 14% low and 20% (32 cases); index 7% high and 11% (18 cases); dielectric constant κ 4% high and 24% (8 cases, and 2 with no value); Tauc gap 22% low and 29% (27 cases). Over amorphous materials of all sorts, they were 1% high and 2% for 50 bond lengths, and 1% high and 13% for 53 coordination numbers. Between like materials the Tauc gap did no better than predicting no change. There were too few cases to judge dielectric constant κ. No formation energy or thermal conductivity was compared.", "properties": {"density": {"bar": "met", "least_change_taken_as_resolved": "10%"}, "Young's modulus": {"bar": "missed, with an error in a change of 20%, against a bar of 13% and 44% for predicting no change", "least_change_taken_as_resolved": "22%"}, "refractive index": {"bar": "missed, with an error in a change of 11%, against a bar of 3.5% and 22% for predicting no change", "least_change_taken_as_resolved": "13%"}, "mean bond length": {"bar": "missed, with an error in a change of 2.7% among films, against a bar of 2% and 22% for predicting no change", "least_change_taken_as_resolved": "4%"}, "mean coordination number": {"bar": "missed, with an error in a change of 13% (15% among films), against a bar of 10% and 69% for predicting no change", "least_change_taken_as_resolved": "17%"}}, "failed": {"Tauc gap, between like materials": "an error in a change of 29%, against a bar of 9% and 24% for predicting no change"}}, "atoms_in_the_cell": {"Ge": 38, "S": 26, "Sb": 30, "Te": 6}, "density_g_per_cm3": 4.884, "youngs_modulus_gpa": 37.718, "mean_coordination": 3.12, "mean_bond_length_angstrom": 2.586, "formation_energy_ev_per_atom": -0.01, "bulk_modulus_gpa": 24.833, "shear_modulus_gpa": 15.125, "failures": [], "structure_from_the_learned_potential": {"cubic_cell_side_angstrom": 13.995, "positions_angstrom": {"Ge": [[2.522, 9.37, 8.256], [7.361, 2.356, 4.927], [0.317, 11.598, 5.805], [4.341, 1.832, 7.553], [5.319, 6.99, 0.641], [7.785, 6.721, 0.556], [6.03, 10.657, 6.648], [13.691, 8.151, 12.574], [1.287, 7.854, 0.45], [7.07, 12.871, 6.503], [4.179, 3.142, 3.893], [10.867, 13.792, 4.731], [13.402, 10.456, 10.244], [12.513, 9.91, 5.485], [6.022, 0.168, 4.721], [11.244, 6.485, 2.905], [9.132, 12.118, 5.277], [7.269, 11.667, 10.635], [4.353, 10.513, 12.009], [3.645, 13.629, 13.752], [10.202, 8.722, 3.175], [3.128, 9.555, 0.037], [13.269, 7.514, 5.822], [6.47, 9.986, 9.03], [11.543, 3.123, 13.629], [8.535, 1.048, 1.747], [12.571, 6.202, 11.359], [5.23, 5.275, 5.569], [7.305, 7.046, 11.183], [10.699, 4.102, 3.362], [1.889, 2.684, 10.669], [12.89, 13.65, 6.193], [10.157, 9.346, 11.052], [3.531, 13.839, 4.656], [10.491, 8.677, 0.694], [0.069, 0.062, 9.685], [6.775, 0.637, 8.275], [3.296, 5.027, 12.738]], "S": [[6.823, 3.829, 6.586], [9.475, 11.757, 10.745], [11.887, 8.904, 9.482], [8.19, 0.879, 13.465], [2.707, 4.784, 10.601], [2.949, 12.294, 11.71], [6.629, 5.185, 9.931], [3.674, 1.464, 9.819], [4.433, 6.96, 12.56], [6.235, 13.599, 10.258], [3.76, 10.879, 6.805], [1.101, 8.977, 11.004], [13.161, 4.197, 12.408], [12.047, 10.165, 3.311], [8.243, 6.779, 2.703], [2.534, 0.515, 6.659], [0.757, 10.933, 8.014], [6.388, 11.167, 12.658], [2.267, 3.841, 4.916], [13.508, 6.547, 3.698], [5.782, 7.105, 6.954], [4.904, 9.09, 1.36], [8.102, 8.404, 9.266], [8.502, 8.677, 13.673], [4.69, 9.189, 10.177], [11.523, 6.623, 0.648]], "Sb": [[9.542, 0.375, 8.707], [9.963, 5.926, 10.908], [11.072, 0.141, 2.043], [12.523, 2.645, 2.079], [12.018, 12.786, 8.566], [1.376, 5.164, 0.584], [8.102, 3.579, 2.62], [6.559, 9.165, 4.491], [9.227, 4.633, 13.337], [13.918, 5.842, 9.044], [3.878, 5.181, 2.066], [0.173, 2.063, 6.221], [7.637, 2.758, 11.81], [2.726, 11.262, 4.353], [0.726, 8.713, 2.958], [8.188, 11.083, 3.033], [10.881, 0.743, 12.521], [10.268, 10.377, 6.938], [11.564, 6.21, 7.468], [9.705, 1.698, 6.155], [13.676, 2.659, 9.078], [1.744, 1.662, 13.215], [6.503, 13.329, 2.241], [9.037, 8.221, 5.538], [11.633, 3.751, 5.863], [3.198, 4.386, 7.136], [1.817, 7.177, 6.605], [2.657, 13.142, 9.291], [7.763, 6.07, 7.893], [10.225, 2.607, 10.364]], "Te": [[12.062, 10.222, 13.145], [4.845, 3.285, 13.854], [2.682, 1.205, 2.611], [3.158, 7.517, 4.041], [2.059, 11.731, 1.144], [13.701, 13.855, 12.265]]}}, "structure_relaxed_by_dft": {"cubic_cell_side_angstrom": 13.966, "positions_angstrom": {"Ge": [[2.578, 9.387, 8.216], [7.488, 2.378, 4.953], [0.346, 11.589, 5.806], [4.371, 1.92, 7.612], [5.378, 7.112, 0.766], [7.807, 6.889, 0.164], [6.084, 10.662, 6.598], [13.698, 7.942, 12.49], [1.282, 7.763, 0.424], [7.036, 12.937, 6.488], [3.84, 3.082, 4.16], [10.81, 13.906, 4.785], [13.464, 10.243, 10.157], [12.504, 9.922, 5.538], [5.997, 0.274, 4.683], [10.697, 6.543, 2.698], [9.106, 12.192, 5.311], [7.14, 11.681, 10.636], [4.269, 10.288, 11.921], [3.705, 13.462, 13.276], [10.295, 9.007, 3.076], [3.046, 9.538, 0.036], [13.235, 7.528, 5.76], [6.51, 9.951, 8.996], [11.572, 3.048, 13.508], [8.503, 1.052, 1.684], [12.642, 5.956, 11.262], [5.304, 5.297, 5.689], [6.539, 7.166, 11.358], [10.626, 4.111, 3.236], [1.813, 2.655, 10.668], [12.874, 13.628, 6.139], [10.194, 8.91, 10.979], [3.498, 13.871, 4.642], [10.54, 8.782, 0.562], [0.089, 0.054, 9.55], [6.826, 0.712, 8.333], [3.295, 4.867, 12.875]], "S": [[6.885, 3.813, 6.612], [9.352, 11.916, 10.774], [11.931, 8.736, 9.298], [8.158, 0.755, 13.38], [2.678, 4.752, 10.742], [2.816, 12.026, 11.453], [6.33, 5.291, 10.009], [3.668, 1.521, 9.88], [4.34, 6.899, 12.648], [6.046, 13.549, 10.219], [3.799, 10.891, 6.744], [1.186, 8.776, 10.988], [13.297, 4.081, 12.418], [12.079, 10.37, 3.36], [8.264, 6.772, 2.424], [2.51, 0.64, 6.643], [0.84, 10.962, 8.025], [6.246, 11.094, 12.624], [2.093, 4.129, 5.214], [13.417, 6.685, 3.643], [5.861, 7.185, 6.996], [4.791, 9.21, 1.427], [8.174, 8.435, 9.286], [8.557, 9.014, 13.566], [4.85, 8.851, 10.157], [11.39, 6.673, 0.52]], "Sb": [[9.534, 13.889, 9.037], [10.044, 5.95, 10.894], [11.051, 0.121, 2.086], [12.481, 2.627, 2.025], [12.054, 12.588, 8.472], [1.522, 5.142, 0.851], [8.071, 3.57, 2.569], [6.582, 9.182, 4.422], [9.291, 4.55, 13.298], [13.922, 5.779, 8.913], [4.046, 5.208, 2.24], [0.256, 2.045, 6.05], [7.719, 2.654, 11.759], [2.782, 11.238, 4.367], [0.743, 8.668, 2.9], [8.175, 11.161, 3.039], [10.942, 0.539, 12.636], [10.203, 10.36, 6.942], [11.5, 6.209, 7.362], [9.741, 1.774, 6.374], [13.658, 2.666, 8.953], [1.705, 1.51, 13.14], [6.443, 13.343, 2.214], [9.078, 8.213, 5.399], [11.602, 3.804, 5.706], [3.287, 4.527, 7.353], [1.801, 7.251, 6.689], [2.731, 13.167, 9.147], [7.756, 6.159, 8.159], [10.307, 2.291, 10.408]], "Te": [[12.223, 10.153, 13.023], [4.956, 3.248, 0.029], [2.232, 1.272, 2.838], [3.15, 7.608, 4.085], [2.097, 11.829, 0.987], [13.719, 13.636, 12.162]]}}, "run_times": ["melt and quench on a learned NEP in LAMMPS, and an anneal on PET-MAD-S 1.6, 6 runs (100 atoms): 1,147 to 1,517 s each on 4 vCPUs (AMD EPYC).", "r²SCAN+rVV10 relaxation in VASP, 6 runs (100 atoms): 734 to 1,923 s each on 16 vCPUs (AMD EPYC, Intel Xeon).", "r²SCAN response to a field in VASP, 3 runs (100 atoms): 2,857 to 3,993 s each on 16 vCPUs (AMD EPYC).", "r²SCAN+rVV10 force constants in VASP, 3 runs (100 atoms): 442 to 590 s each on 16 vCPUs (AMD EPYC, Intel Xeon).", "r²SCAN+rVV10 elastic constants in VASP, 6 runs (100 atoms): 628 to 1,182 s each on 16 vCPUs (AMD EPYC, Intel Xeon).", "HSE06 levels in VASP, 4 runs (100 atoms): 149 to 202 s each on 16 vCPUs (AMD EPYC, Intel Xeon).", "r²SCAN optical spectrum in VASP, 4 runs (100 atoms): 382 to 775 s each on 16 vCPUs (AMD EPYC, Intel Xeon).", "r²SCAN response to a field in VASP, with no result: 79 s on 16 vCPUs (Intel Xeon)."]}